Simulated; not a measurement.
{"formula": "ZrSi2", "space_group": "Cmcm", "property": "shifts of the vibrations at Γ with pressure", "method": {"name": "harmonic modes at Γ, from force constants by perturbation theory in r²SCAN, in cells with 2% less and more volume, with the shape and atoms relaxed", "program": "The DFT code, with our own scripts for the modes and their slopes", "known_error": "In our only test on a metal, Sb, the slope was nearly twice the measured one, while in 14 insulators without moments, half of 62 measured slopes, all under 10 cm⁻¹ per GPa, were met within 0.4."}, "notes": ["A Grüneisen parameter is −d ln ν/d ln V, and a slope is that times the frequency over the bulk modulus, both at zero pressure and 0 K.", "In our tests, two codes' Grüneisen parameters differed by up to 0.15 for lines above 170 cm⁻¹, and mostly by up to 0.4 for those from 90 to 150, and none under 90 was compared. For a line near 90 cm⁻¹ that pressure softens fast, they were −5.9 and −4.4.", "The k-points can move a metal's low modes far: in our tests a denser mesh raised one by half in one metal, and made a large imaginary one real in another."], "caution": "Some of these results are doubtful; see the notes after them.", "values": {"highest_mode_slope_cm-1_per_GPa": 4.0, "highest_mode_gruneisen_parameter": 1.13, "least_gruneisen_parameter_of_modes_from_50_cm-1": 0.93, "modes": [{"frequency_cm-1": 154, "symmetry": "B3g", "allowed_in": "Raman", "gruneisen_parameter": 2.1, "slope_cm-1_per_GPa": 2.5, "kinetic_energy_and_motion": "Zr 94%"}, {"frequency_cm-1": 156, "symmetry": "B1g", "allowed_in": "Raman", "gruneisen_parameter": 1.9, "slope_cm-1_per_GPa": 2.3, "kinetic_energy_and_motion": "Zr 81%, Si 19%"}, {"frequency_cm-1": 213, "symmetry": "Ag", "allowed_in": "Raman", "gruneisen_parameter": 1.96, "slope_cm-1_per_GPa": 3.3, "kinetic_energy_and_motion": "Zr 100%"}, {"frequency_cm-1": 216, "symmetry": "B2u", "allowed_in": "infrared", "gruneisen_parameter": 0.93, "slope_cm-1_per_GPa": 1.6, "kinetic_energy_and_motion": "Si 84%, Zr 16%"}, {"frequency_cm-1": 258, "symmetry": "B1g", "allowed_in": "Raman", "gruneisen_parameter": 2.55, "slope_cm-1_per_GPa": 5.2, "kinetic_energy_and_motion": "Si 99%; stretches Si–Si"}, {"frequency_cm-1": 271, "symmetry": "B3g", "allowed_in": "Raman", "gruneisen_parameter": 2.32, "slope_cm-1_per_GPa": 4.9, "kinetic_energy_and_motion": "Si 99%; stretches Si–Si"}, {"frequency_cm-1": 292, "symmetry": "Ag", "allowed_in": "Raman", "gruneisen_parameter": 1.1, "slope_cm-1_per_GPa": 2.5, "kinetic_energy_and_motion": "Si 100%"}, {"frequency_cm-1": 332, "symmetry": "B1g", "allowed_in": "Raman", "gruneisen_parameter": 1.4, "slope_cm-1_per_GPa": 3.7, "kinetic_energy_and_motion": "Si 82%, Zr 18%"}, {"frequency_cm-1": 339, "symmetry": "Ag", "allowed_in": "Raman", "gruneisen_parameter": 1.05, "slope_cm-1_per_GPa": 2.8, "kinetic_energy_and_motion": "Si 100%; stretches Si–Si"}, {"frequency_cm-1": 453, "symmetry": "B3g", "allowed_in": "Raman", "gruneisen_parameter": 1.13, "slope_cm-1_per_GPa": 4.0, "kinetic_energy_and_motion": "Si 95%; stretches Si–Si"}], "other_modes_as_cm-1_and_gruneisen_parameter": [[190, 1.4], [193, 1.37], [319, 1.48], [329, 1.77], [335, 1.94]], "bulk_modulus_GPa": 127, "percent_change_of_axes_for_1_percent_of_volume": {"a": 0.28, "b": 0.47, "c": 0.24}}, "structure": {"cell": {"a": 3.684, "b": 14.891, "c": 3.666}, "sites": [["Zr", "4c", 0, 0.106, 0.25], ["Si", "4c", 0, 0.4484, 0.25], ["Si", "4c", 0, 0.7498, 0.25]], "relaxed_in": "r²SCAN", "starting_structure": "a measured one from the Crystallography Open Database"}, "ground_state": {"method": "r²SCAN", "program": "dft", "energy_above_hull_meV_per_atom": 0, "magnetic_order": "none"}, "notes_on_the_results": {"notes": ["If it's really a metal, free electrons largely hide the infrared lines.", "A separate calculation of its harmonic spectrum, by frozen waves, found no imaginary mode at its own wavevectors."]}, "run_times": {"this_property": ["r²SCAN relaxation in a fixed cell, 6 runs (6 atoms, 896 k-points): from 4 s (1 step) to 38 s (3 steps) on 16 vCPUs, summing to 1.9 min.", "r²SCAN DFPT Γ-point phonons with their ground state, 3 runs (6 atoms, 896 k-points): 2.8 to 4.5 min each on 16 vCPUs, summing to 11 min.", "Together these used 3.4 vCPU-hours."]}}